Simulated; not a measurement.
{"material": "amorphous SiO₂/largely crystalline HfO₂ with an oxide layer of 50% Ca and 50% Sr", "family": "dipole layers between amorphous silica and largely crystalline hafnia", "design": {"dopant": "Sr", "codopant": "Ca", "share": 50}, "added_cations_1e14_per_cm2": {"Ca": 3.63, "Sr": 3.63}, "method": "Learned potentials made this structure. NEP89 quenched the two films, and PET-MAD relaxed them, and then, with every mass set to 25 u, melted the middle of the stack at 5000 K, held it at 3200 K for 4.5 ps, cooled it to 1400 K in 9 ps and then to 100 K, and relaxed it. r²SCAN at 500 eV (PAW, Γ point, dipole correction) then relaxed it for up to 12 steps, towards 0.12 eV/Å. Atoms tagged 0 stayed where the potentials put them, and those tagged 2 moved as one body. The undoped stacks' and crystalline oxides' values were calculated beforehand in the DFT code, with the same PAW files. A threshold shift is the vacuum step of a blank, which is the same stack with a layer of HfO₂, less this stack's.", "check_against_measurements": "This method missed its check: for six elements, differences between mean shifts were 0.32 V off, where 0.25 was allowed and predicting no change gives 0.44. That supports a large change's direction, and not its size. The other quantities are unchecked. No measured shift was compared for Ca. Measured with Sr alone, in other stacks: the most negative of five caps of unknown dose (Kirsch et al., Applied Physics Letters, 2008), whose shifts were 0.25 to 0.6 V in size (Sivasubramani et al., VLSI Symposium 2007).", "limits": "There is no silicon channel, gate metal or fixed charge, and the layer was put at the interface by hand. The potentials have no explicit long-range electrostatics. PET-MAD's energies favour large dipoles more than r²SCAN's do, so it probably exaggerates differences between layers. The slab's free faces can set its gap. The melt's height is fixed by an assumed volume for each oxide, which the added thickness mostly repeats.", "note": "This is one small glass. Its step scatters from glass to glass by 0.6 to 1.2 V, depending on the layer, so only the mean of many is a prediction. A state's shares are as the DFT code divides it among the atoms, and another division would give other shares.", "zero_of_the_shifts": "The blank only adds HfO₂ to HfO₂, which should shift nothing, yet its vacuum step lies 0.26 ± 0.05 V from that of the stack with no layer, for an unknown cause. So the zero of these shifts is unsure by about that much, and those from the blank were mostly more negative than the measured ones.", "threshold_shift_of_all_cells_V": {"mean": -1.178, "standard_error": 0.075, "cells": 127, "mean_from_the_stack_with_no_layer": -0.917}, "r2SCAN": {"vacuum_step_hafnia_less_silica_eV": -0.237, "slab_gap_eV": 3.76, "highest_filled_state_shares": {"O": 0.94, "Si": 0.04, "Hf": 0.0, "Ca": 0.01, "Sr": 0.01}, "lowest_empty_state_shares": {"O": 0.61, "Si": 0.32, "Hf": 0.0, "Ca": 0.01, "Sr": 0.05}, "threshold_shift_V": -0.729, "largest_force_left_eV_per_angstrom": 0.11, "dopants": {"Ca": {"effective_coordination_number": 5.08, "oxygen_bond_angstrom": 2.345, "share_of_its_oxygens_on_Si": 0.71, "share_of_its_oxygens_on_Hf": 0.65}, "Sr": {"effective_coordination_number": 3.88, "oxygen_bond_angstrom": 2.483, "share_of_its_oxygens_on_Si": 0.81, "share_of_its_oxygens_on_Hf": 0.31}}, "Si_O_Si_bridges": 38, "oxygens_on_one_Si": 21, "O_O_bonds": 0}, "HSE06_on_that_structure": {"vacuum_step_hafnia_less_silica_eV": -0.309, "slab_gap_eV": 4.739}, "structure_from_the_learned_potentials": {"cell_angstrom": [10.5, 10.5, 29.0], "elements": "O Si Si Si O O O Si O O O O O O O Si O O Si Si O O Si O O Si O O Si O Si O Si O Si O O O Si O O O O O Si Si O O O Si O O O O Si O O Si O O O O O Si O Si O Si Si Si O O O O Hf O O O Hf Hf O Hf O Hf Hf O O Hf O O O O Hf O O O O Hf Hf O O O Hf O O Hf O O O O Hf O Hf Hf O O Hf Hf Hf O O O O O O O O O Hf O O Hf Hf Hf Hf O O O O Hf O O O O O O O O O Ca Sr Sr Ca Sr O Ca O Sr O Ca", "tags": "0001010110010101001110110111000101111000000100001001010101111010110001011212121111122222121211121222222211212221121212112122121111212212112221111111111111111111", "positions_angstrom": [[7.743, 0.365, 5.714], [9.655, 6.299, 8.333], [7.18, 1.645, 6.589], [5.426, 5.267, 13.427], [1.966, 5.513, 5.916], [2.521, 3.965, 9.796], [10.245, 7.582, 7.548], [2.107, 8.835, 10.368], [1.563, 10.192, 11.092], [6.762, 8.245, 5.52], [7.498, 1.3, 8.167], [0.919, 7.727, 10.45], [8.402, 5.485, 7.682], [4.299, 0.985, 14.942], [0.429, 5.288, 8.254], [9.001, 8.515, 16.057], [3.124, 0.401, 6.94], [3.268, 7.054, 7.678], [2.083, 7.583, 18.493], [1.258, 3.769, 10.837], [7.343, 10.183, 10.253], [9.973, 4.476, 5.963], [4.702, 7.194, 11.292], [3.367, 8.169, 11.083], [5.882, 6.712, 7.507], [0.679, 5.589, 13.161], [4.449, 5.87, 12.237], [9.199, 8.79, 11.52], [1.796, 0.036, 7.81], [5.55, 1.588, 6.39], [4.544, 6.226, 8.265], [9.676, 9.643, 15.14], [3.195, 3.532, 8.357], [10.022, 6.38, 12.268], [8.543, 10.304, 11.367], [7.153, 0.687, 16.066], [4.697, 3.981, 14.116], [1.057, 1.199, 8.705], [6.973, 10.341, 8.716], [4.412, 6.795, 5.38], [4.245, 4.676, 7.883], [9.366, 8.758, 5.528], [4.045, 2.17, 8.466], [1.613, 4.59, 12.254], [7.913, 9.271, 6.109], [8.308, 4.665, 6.285], [7.144, 5.593, 5.481], [2.264, 9.379, 8.856], [1.401, 2.175, 11.268], [2.872, 6.86, 6.101], [5.365, 10.351, 8.358], [4.865, 6.468, 9.811], [7.734, 9.245, 7.757], [5.894, 8.048, 11.857], [6.051, 6.814, 5.895], [9.706, 0.739, 10.648], [7.751, 3.126, 6.259], [9.959, 7.473, 11.047], [6.937, 4.863, 12.928], [3.783, 8.882, 15.186], [10.437, 4.692, 14.331], [1.903, 3.441, 7.345], [9.136, 6.704, 9.829], [0.908, 4.65, 6.822], [10.238, 4.025, 10.506], [3.636, 10.348, 15.876], [0.64, 10.018, 6.839], [0.274, 8.526, 6.348], [4.538, 0.976, 7.508], [0.788, 0.959, 10.375], [1.712, 7.989, 5.71], [8.042, 0.353, 12.767], [0.848, 2.253, 17.972], [2.248, 5.818, 21.798], [9.97, 2.244, 19.458], [10.221, 2.323, 21.592], [7.468, 7.966, 15.972], [2.248, 9.319, 21.801], [4.696, 2.368, 19.506], [4.623, 5.876, 19.526], [6.038, 2.348, 17.971], [9.839, 5.704, 19.487], [9.033, 8.948, 17.646], [3.714, 9.317, 23.199], [6.378, 0.574, 22.097], [7.494, 2.326, 21.799], [4.966, 5.824, 21.615], [6.378, 7.572, 22.097], [3.362, 2.382, 17.898], [5.009, 0.571, 23.571], [2.373, 4.47, 16.184], [7.824, 4.074, 23.616], [10.086, 9.26, 19.454], [6.074, 4.2, 19.832], [0.853, 4.032, 19.969], [7.491, 9.324, 21.802], [1.356, 9.201, 18.336], [3.714, 2.317, 23.199], [8.971, 2.323, 23.18], [10.263, 7.573, 23.546], [7.823, 0.576, 23.614], [10.219, 5.822, 21.592], [3.713, 5.818, 23.197], [4.966, 9.323, 21.616], [0.922, 7.298, 19.725], [2.171, 0.663, 18.227], [2.566, 7.567, 23.615], [6.37, 9.35, 18.149], [2.566, 4.068, 23.615], [5.009, 7.569, 23.572], [1.134, 0.568, 22.08], [5.671, 6.174, 17.829], [0.837, 5.756, 15.96], [1.134, 4.068, 22.077], [1.9, 7.367, 16.799], [2.566, 0.567, 23.62], [7.427, 3.98, 18.127], [8.971, 5.822, 23.179], [2.105, 3.985, 18.28], [3.588, 4.058, 19.756], [10.264, 4.069, 23.548], [8.333, 5.823, 18.006], [10.261, 0.572, 23.547], [5.009, 4.071, 23.573], [6.018, 7.559, 19.983], [4.967, 2.324, 21.616], [6.124, 0.689, 19.936], [4.004, 10.238, 17.486], [4.839, 9.536, 19.456], [2.818, 5.963, 18.49], [2.249, 2.316, 21.801], [7.292, 7.544, 18.303], [1.133, 7.569, 22.077], [8.97, 9.322, 23.179], [7.312, 0.695, 18.038], [7.493, 5.823, 21.8], [0.326, 5.157, 17.774], [8.627, 2.322, 17.882], [7.824, 7.572, 23.614], [6.378, 4.073, 22.098], [10.219, 9.322, 21.592], [3.542, 0.614, 19.794], [0.838, 0.586, 19.944], [8.875, 0.388, 19.438], [3.516, 8.02, 19.229], [5.652, 6.44, 14.544], [8.831, 7.588, 19.754], [8.813, 3.982, 19.742], [1.562, 6.615, 14.056], [5.711, 2.543, 15.688], [6.097, 9.074, 14.003], [8.06, 4.645, 10.905], [1.34, 8.787, 15.018], [8.929, 1.368, 14.828], [9.852, 7.151, 15.734], [7.859, 5.778, 15.009], [2.037, 0.295, 16.042], [2.682, 2.89, 14.257], [7.352, 3.987, 16.135], [4.119, 6.658, 16.114]]}, "structure_after_r2SCAN": {"cell_angstrom": [10.5, 10.5, 29.0], "elements": "O Si Si Si O O O Si O O O O O O O Si O O Si Si O O Si O O Si O O Si O Si O Si O Si O O O Si O O O O O Si Si O O O Si O O O O Si O O Si O O O O O Si O Si O Si Si Si O O O O Hf O O O Hf Hf O Hf O Hf Hf O O Hf O O O O Hf O O O O Hf Hf O O O Hf O O Hf O O O O Hf O Hf Hf O O Hf Hf Hf O O O O O O O O O Hf O O Hf Hf Hf Hf O O O O Hf O O O O O O O O O Ca Sr Sr Ca Sr O Ca O Sr O Ca", "tags": "0001010110010101001110110111000101111000000100001001010101111010110001011212121111122222121211121222222211212221121212112122121111212212112221111111111111111111", "positions_angstrom": [[7.743, 0.365, 5.714], [9.655, 6.299, 8.333], [7.18, 1.645, 6.589], [5.316, 5.185, 13.217], [1.966, 5.513, 5.916], [2.502, 3.935, 9.768], [10.245, 7.582, 7.548], [2.05, 8.836, 10.359], [1.515, 10.191, 11.088], [6.762, 8.245, 5.52], [7.498, 1.3, 8.167], [0.833, 7.757, 10.424], [8.402, 5.485, 7.682], [4.307, 0.896, 14.596], [0.429, 5.288, 8.254], [8.93, 8.562, 15.68], [3.124, 0.401, 6.94], [3.268, 7.054, 7.678], [1.979, 7.618, 18.138], [1.185, 3.74, 10.73], [7.301, 10.185, 10.252], [9.973, 4.476, 5.963], [4.648, 7.22, 11.262], [3.305, 8.172, 11.05], [5.882, 6.712, 7.507], [0.592, 5.577, 12.96], [4.297, 5.885, 12.128], [9.128, 8.815, 11.536], [1.796, 0.036, 7.81], [5.55, 1.588, 6.39], [4.544, 6.226, 8.265], [9.651, 9.715, 14.838], [3.195, 3.532, 8.357], [9.882, 6.342, 12.137], [8.514, 10.345, 11.346], [7.122, 0.643, 15.706], [4.579, 3.87, 13.822], [1.057, 1.199, 8.705], [6.973, 10.341, 8.716], [4.412, 6.795, 5.38], [4.245, 4.676, 7.883], [9.366, 8.758, 5.528], [4.045, 2.17, 8.466], [1.543, 4.616, 12.07], [7.913, 9.271, 6.109], [8.308, 4.665, 6.285], [7.144, 5.593, 5.481], [2.264, 9.379, 8.856], [1.332, 2.171, 11.247], [2.872, 6.86, 6.101], [5.365, 10.351, 8.358], [4.872, 6.508, 9.784], [7.734, 9.245, 7.757], [5.838, 8.072, 11.815], [6.051, 6.814, 5.895], [9.67, 0.706, 10.541], [7.751, 3.126, 6.259], [9.857, 7.506, 11.001], [6.801, 4.806, 12.633], [3.648, 8.852, 14.848], [10.37, 4.652, 14.108], [1.903, 3.441, 7.345], [9.059, 6.75, 9.769], [0.908, 4.65, 6.822], [10.172, 3.949, 10.34], [3.543, 10.321, 15.518], [0.64, 10.018, 6.839], [0.274, 8.526, 6.348], [4.538, 0.976, 7.508], [0.75, 0.949, 10.351], [1.712, 7.989, 5.71], [8.035, 0.509, 12.69], [0.745, 2.282, 17.547], [2.136, 5.844, 21.392], [9.879, 2.272, 19.055], [10.109, 2.349, 21.186], [7.397, 8.017, 15.584], [2.136, 9.344, 21.395], [4.608, 2.395, 19.091], [4.528, 5.899, 19.13], [5.949, 2.363, 17.536], [9.692, 5.734, 19.117], [8.953, 8.943, 17.276], [3.602, 9.343, 22.793], [6.266, 0.6, 21.691], [7.382, 2.351, 21.393], [4.854, 5.849, 21.208], [6.266, 7.598, 21.691], [3.264, 2.404, 17.494], [4.897, 0.597, 23.165], [2.3, 4.55, 15.871], [7.712, 4.1, 23.209], [9.983, 9.279, 19.063], [5.974, 4.219, 19.409], [0.736, 4.034, 19.579], [7.379, 9.35, 21.396], [1.273, 9.236, 17.982], [3.602, 2.343, 22.793], [8.859, 2.348, 22.773], [10.151, 7.599, 23.14], [7.711, 0.601, 23.208], [10.107, 5.848, 21.186], [3.601, 5.843, 22.79], [4.854, 9.349, 21.21], [0.795, 7.325, 19.332], [2.071, 0.696, 17.849], [2.454, 7.593, 23.209], [6.271, 9.37, 17.756], [2.454, 4.093, 23.208], [4.897, 7.595, 23.166], [1.022, 0.594, 21.674], [5.558, 6.188, 17.432], [0.72, 5.797, 15.681], [1.022, 4.093, 21.671], [1.765, 7.408, 16.467], [2.454, 0.593, 23.214], [7.342, 3.987, 17.704], [8.859, 5.847, 22.773], [2.015, 4.01, 17.921], [3.489, 4.069, 19.371], [10.152, 4.095, 23.142], [8.218, 5.843, 17.591], [10.149, 0.598, 23.141], [4.897, 4.097, 23.167], [5.915, 7.577, 19.578], [4.855, 2.35, 21.21], [6.018, 0.72, 19.524], [3.894, 10.224, 17.124], [4.734, 9.553, 19.062], [2.699, 5.995, 18.147], [2.137, 2.342, 21.395], [7.183, 7.562, 17.901], [1.021, 7.594, 21.671], [8.858, 9.348, 22.773], [7.216, 0.705, 17.679], [7.381, 5.849, 21.394], [0.197, 5.16, 17.438], [8.555, 2.318, 17.458], [7.712, 7.598, 23.208], [6.266, 4.099, 21.692], [10.107, 9.348, 21.186], [3.442, 0.645, 19.398], [0.734, 0.633, 19.538], [8.779, 0.409, 19.046], [3.409, 8.045, 18.876], [5.583, 6.307, 14.359], [8.704, 7.611, 19.37], [8.694, 3.992, 19.323], [1.484, 6.635, 13.783], [5.756, 2.476, 15.214], [6.056, 9.29, 13.867], [7.946, 4.561, 10.671], [1.25, 8.798, 14.645], [9.028, 1.55, 14.786], [9.758, 7.195, 15.326], [7.781, 5.811, 14.652], [1.969, 0.362, 15.635], [2.572, 2.779, 14.142], [7.368, 3.936, 15.71], [3.947, 6.604, 15.755]]}, "run_times": ["melt and quench of 2 cells with the learned potential PET-MAD, 64 runs (160 atoms): 1,929 to 5,325 s each on 4 vCPUs (AMD EPYC, Intel Xeon).", "r²SCAN relaxation, 127 runs (160 atoms): 106 to 887 s each on 16 vCPUs (AMD EPYC, Intel Xeon).", "HSE06 single point, 4 runs (160 atoms): 398 to 723 s each on 16 vCPUs (AMD EPYC, Intel Xeon)."]}